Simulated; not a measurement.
{"formula": "Rb2MnBr5", "space_group": "I4mm", "property": "refractive index and optical absorption", "method": {"name": "r²SCAN+U+rVV10 by independent particles, moved to HSE06's gap, without excitons, local fields, phonons or spin–orbit coupling", "program": "dft", "known_error": "We have no test on magnets, and in our tests on 54 other crystals with direct gaps over 1.2 eV, it missed the refractive index measured below the gap by 3% on average."}, "notes": ["In a magnet one shift for all transitions is crude, and those within an ion's own shell, which colour many such crystals, are missing.", "HSE06 can hold up moments and open a false gap in a compound that is really a metal, as many with one d electron or a mixed valence are.", "The onsets share the error of HSE06's gap. We have no test on such magnets, and in our tests on 44 magnetic insulators of 3d metals HSE06 missed the measured gap by 0.7 eV on average.", "The remaining notes are on the crystal's structure and ground state.", "In our tests on five chlorides and bromides, the gap in r²SCAN with a U was up to 1.5 eV too narrow.", "r²SCAN+U+rVV10 can choose the wrong magnetic order, or give one to a crystal that really has none."], "values": {"refractive_index_at_long_wavelengths": 2.19, "electronic_permittivity": 4.79, "refractive_index_at_589_nm": 1.49, "refractive_index_at_589_nm_by_polarisation": {"across c": 1.54, "along c": 1.44}, "birefringence_at_long_wavelengths": 0.436, "birefringence_at_589_nm": 0.093, "abbe_number": null, "onset_of_direct_absorption_at_1_per_μm_eV": 1.38, "onset_above_band_gap_eV": 0.19, "onset_of_direct_absorption_at_10_per_μm_eV": 1.41, "direct_absorption_at_589_nm_per_μm": 12, "efficiency_of_an_ideal_solar_cell_0.5_μm_thick_by_direct_absorption_percent": 26.7}, "structure": {"cell": {"a": 7.593, "c": 9.627}, "sites": [["Rb", "4b", 0, 0.5, 0], ["Mn", "2a", 0, 0, 0.2131], ["Br", "2a", 0, 0, 0.954], ["Br", "8c", 0.2282, 0.2282, 0.2542]], "relaxed_in": "r²SCAN+U+rVV10 (U = 1.7 eV on Mn)", "starting_structure": "a calculated one from the Alexandria database"}, "ground_state": {"method": "r²SCAN+U+rVV10", "program": "dft", "energy_above_hull_meV_per_atom": 45, "magnetic_order": "ferromagnetic"}, "notes_on_the_results": {"notes": ["Every transition is moved up by 0.63 eV, which makes the least direct gap 1.38 eV, as in HSE06. The band gap in HSE06 is 1.19 eV, and without phonons nothing is absorbed between the two.", "The transition across r²SCAN+U+rVV10's least direct gap, at Γ, is forbidden or nearly so: its Kane energy 2|p|²/m is under 0.01 eV. The first transition at that point whose mean Kane energy is 1 eV or more lies 0.24 eV higher. But absorption is strong just above that gap, so the transition across the least direct gap doesn't describe the edge.", "Up to 8 eV, the mean ε₂, smoothed by 0.1 eV, has peaks of 7.7 at 1.5 eV, 1.3 at 4.0 eV and 1.8 at 5.5 eV.", "Light of 589 nm lies above the direct gap, so the index there is the real part of a complex one, which we haven't tested and which can change fast with the wavelength. The mean index doesn't rise from 656 nm to 486, where it is 1.44 and 0.96, so it has no Abbe number.", "Sunlight (AM1.5G) offers 40.5 mA/cm² above the band gap of 1.19 eV, of which a film 500 nm thick on a mirror, with no reflection at its front, absorbs 32.6 by direct transitions. With only the radiative loss of a perfect absorber with that gap, a film's efficiency would be 26.7%."]}, "run_times": {"this_property": ["HSE06 single point with band energies (8 atoms, 3×3×3 k-mesh, bands at 5 k-points, spin-polarised): 26 s on 16 vCPUs (AMD EPYC).", "r²SCAN+U+rVV10 single point with independent-particle optics (8 atoms, 256 k-points, 89 bands, k·p interpolation between the k-points, spin-polarised): 35 s on 16 vCPUs (AMD EPYC).", "r²SCAN+U+rVV10 single point with independent-particle optics (8 atoms, 256 k-points, 1 k-point for the optics, 19 empty bands, spin-polarised): 33 s on 16 vCPUs (AMD EPYC).", "Together these used 25 vCPU-minutes."]}}